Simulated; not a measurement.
{"property": "XPS core-level shifts at a defect", "host": "wurtzite GaN", "formula": "GaN", "space_group": "P6_3mc", "defect": "Ta on a site of Ga", "symbol": "Ta_Ga(+2)", "charge": 2, "series": ["Core-level shifts of the host's atoms around a guest on a site of Ga in wurtzite GaN"], "method": "Every value is calculated by DFT, and not measured, in the plane-wave PAW program VASP 6.6.1. The cell has 156 sites, on a lattice from r²SCAN in our DFT code, with one mean-value k-point, a cutoff of 410 eV, a finer grid for the density than usual and the PAW files Ga_d_GW, N and Ta_pv. The start is the lowest state of this charge in an earlier search of many sites, shapes and spins, in r²SCAN and HSE06. Its relaxation is in the meta-GGA r²SCAN, as a closed shell. That state's bonds, charges and core levels are used to choose at most three atoms, within 5.5 Å of the defect. On that structure, r²SCAN, the screened hybrid HSE06 and the GGA PBEsol give each one's binding energy as the difference of two total energies (ΔSCF), without and with a whole core hole. Its electron leaves the cell, the valence electrons relax, and the atoms and the other core electrons are held. The hole has no spin, and there is no spin–orbit coupling. Such an energy holds a constant of the PAW file, so only its shift is given, from a reference in the same supercell. Our own code aligns each cell with the perfect one by its far atoms' core levels, and takes out the potential of a charged defect's images, as Kumagai and Oba's point charges (Phys. Rev. B 89, 195205) in the crystal's calculated static permittivity. Bader charges are from critic2, with the smooth valence density summed in the whole density's basins, so they can differ from all-electron ones. The warm-ups start from neutral atoms' density, which in a charged cell draws a harmless warning from VASP's mixer (BRMIX).", "definitions": "A positive shift is to a higher binding energy. It's that between two peaks of one sample, with one Fermi level, in the limit of few defects. A defect that moves the Fermi level also moves all the peaks together, which isn't counted. A charged defect's own potential is counted, with no screening by free carriers or by a nearby defect of the other sign. The initial-state part is from the Kohn–Sham core level in the ground state, and the screening part is the rest, which is negative where the electrons screen the hole better than at the reference. The final state is the one that an SCF with a closed shell reached, and there are no satellites, widths or intensities. Few atoms lie beside a dilute defect, so a shift doesn't show that its peak could be seen. A small v is a vacancy.", "lab_check": "This method missed its lab check, whose mark was a mean miss of 25%. On 36 shifts of a host's atom with one or two known bonds changed, r²SCAN's mean miss was 0.63 eV, or 56% of the measured shifts' mean size (59% in HSE06 and 52% in PBEsol). Of the 34 that were measured at 0.3 eV or more, it gave 33 the right sign and 1 almost no shift, but it gave the smaller shift of Si–H in silicon the wrong sign. All are lines of O, C, Si, Ge or As, so no metal's line was checked, and none was measured at a lone defect in a bulk crystal. They are of the same bond at a surface, at an interface or in a film, where its strain, screening and charge differ. Our shift was too large in 13 of the 14 where our defect was charged (mostly O–H), and too small in 15 of the 22 where it was neutral. On 6 shifts between two forms of a guest, mostly in heavily doped or implanted samples, r²SCAN's mean miss was 2.55 eV (89%), with every sign right. Most of that miss is from two shifts in SiO₂ between forms of opposite charge, which it made about 2.5 times too large.", "known_error": "In our tests in r²SCAN, a cell about twice as large moved 35 shifts at 16 charged defects by a mean 0.02 eV (1.5% of their mean size) and at most 0.08, and 12 shifts at 6 neutral ones by a mean 0.04 eV (6%) and at most 0.15, at a deep defect in silicon. A cutoff of 600 eV with harder PAW files for the light elements moved 20 shifts by a mean 0.01 eV (0.7%). Like atoms' core levels in the perfect cells differ by up to 0.04 eV, and mostly by under 0.01, so a shift of under 0.1 eV means little. Searching 47 defects again, with three times the random moves, found a state that was over 0.1 eV lower at 5 of their 154 stable charges (3%), all in oxides.", "notes": ["Ta's own line isn't given, as this defect is the reference for Ta's other forms in this crystal."], "lines": [{"line": "N 1s", "atom": "N2", "which": "the N whose bonds the defect changes most, or one of several such, which is on or near a site of its own, 1.9 Å from the nearest part of the defect", "neighbours_in_r²SCAN": "1 Ta at 1.95 Å and 3 Ga at 2.03 Å", "Bader_charge_in_r²SCAN_e": -1.59, "against": "the line of N in the perfect crystal", "shift_eV": {"r²SCAN": 1.31, "HSE06": 1.36, "PBEsol": 1.24}, "agreement_between_methods": "The three methods agree on the sign. They span 0.12 eV, or 9% of their mean size.", "parts_in_r²SCAN_eV": {"initial_state": 1.38, "screening": -0.07}, "alignment_and_images_included_in_r²SCAN_eV": 0.66, "reference_sites_in_r²SCAN": [{"neighbours": "4 Ga at 1.95 Å", "Bader_charge_e": -1.61}]}, {"line": "Ga 2p", "atom": "Ga18", "which": "of the Ga at and around the defect, the one with the largest initial-state shift, which is on or near a site of its own, 3.3 Å from the nearest part of the defect", "neighbours_in_r²SCAN": "4 N at 1.92 to 2.03 Å", "Bader_charge_in_r²SCAN_e": 1.62, "against": "the line of Ga in the perfect crystal", "shift_eV": {"r²SCAN": 0.94, "HSE06": 0.96, "PBEsol": 0.92}, "agreement_between_methods": "The three methods agree on the sign. They span 0.04 eV, or 4% of their mean size.", "parts_in_r²SCAN_eV": {"initial_state": 0.97, "screening": -0.03}, "alignment_and_images_included_in_r²SCAN_eV": 0.64, "reference_sites_in_r²SCAN": [{"neighbours": "4 N at 1.95 Å", "Bader_charge_e": 1.61}]}], "structure_in_r²SCAN": {"shape": "One Ta lies on a 4-fold site of Ga, with 4 N at 1.95 Å.", "largest_force_eV_per_Å": 0.02, "triplet_above_the_closed_shell_at_this_structure_and_k_point_eV": 3.13, "nearest_and_most_shifted_atoms": {"columns": "atom, x, y and z (Å from the defect's middle), Bader charge (e), and initial-state shift (eV; Ga 2p and N 1s) from its own site in the perfect crystal, or for one of the defect's own atoms from its reference", "rows": ["Ta1 0.000 0.000 0.000 +2.43 –", "N2 0.000 0.000 1.948 -1.59 +1.38", "N3 -0.001 1.853 -0.606 -1.60 +1.31", "N4 1.605 -0.925 -0.606 -1.60 +1.31", "N5 -1.606 -0.925 -0.606 -1.60 +1.31", "N6 0.001 0.000 -3.166 -1.62 +0.92", "Ga7 0.000 1.869 -2.630 +1.62 +0.94", "Ga8 1.618 -0.934 -2.631 +1.62 +0.94", "Ga9 -1.619 -0.934 -2.631 +1.62 +0.94", "Ga10 -1.609 -2.828 0.050 +1.62 +0.94", "Ga11 1.648 2.807 0.050 +1.62 +0.94", "Ga12 1.610 -2.829 0.050 +1.62 +0.94", "Ga13 3.256 0.023 0.050 +1.62 +0.94", "Ga14 -1.647 2.809 0.050 +1.62 +0.94", "Ga15 -3.256 0.022 0.050 +1.62 +0.94", "Ga16 -1.645 -0.948 2.654 +1.62 +0.96", "Ga17 0.001 1.899 2.655 +1.62 +0.96", "Ga18 1.645 -0.949 2.656 +1.62 +0.97"]}, "primitive_cell_Å": ["3.1839 0.0000 0.0000", "-1.5920 2.7574 0.0000", "0.0000 0.0000 5.1846"], "supercell_matrix": [[3, -1, 1], [-2, -3, 2], [1, -2, -2]], "nearest_image_Å": 12.6}, "run_times": ["r²SCAN relaxation in VASP, with core levels and a triplet's single point (156 atoms): 843 s on 16 vCPUs (Intel Xeon).", "r²SCAN relaxation of the perfect cell in VASP, with core levels (156 atoms): 701 s on 16 vCPUs (AMD EPYC).", "r²SCAN single point in VASP, and its Bader charges in critic2, 2 runs (156 atoms): 605 to 715 s each on 16 vCPUs (AMD EPYC).", "r²SCAN single points without a core hole and with each, in VASP, from a semilocal warm-up, 3 runs (156 atoms): 970 to 1,519 s each on 16 vCPUs (AMD EPYC).", "HSE06 single point without a core hole, in VASP, from a semilocal warm-up, 2 runs (156 atoms): 2,655 to 3,015 s each on 16 vCPUs (AMD EPYC).", "HSE06 single point with a core hole, in VASP, from a semilocal warm-up, 4 runs (156 atoms): 1,786 to 2,667 s each on 16 vCPUs (AMD EPYC, Intel Xeon).", "PBEsol single points without a core hole and with each, in VASP, from a semilocal warm-up, 3 runs (156 atoms): 486 to 920 s each on 16 vCPUs (AMD EPYC).", "PBEsol single point without a core hole, in VASP, from a semilocal warm-up (156 atoms): 181 s on 16 vCPUs (Intel Xeon)."]}